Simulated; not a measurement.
{"formula": "Ba3IrPt", "space_group": "R-3m", "property": "magnetic moments under pressure", "method": {"name": "r²SCAN+rVV10, from cells of slightly less and more volume with the shape and atoms relaxed, at 0 K", "program": "dft", "known_error": "In our tests of r²SCAN on three strongly magnetic metals, the net moment's fall with pressure was within 12% of the measured one in two of them, but three times too small in YFe₂, and in 29 crystals whose d ln m/d ln V was 1 or more, another meta-GGA found no magnetic order in half, and typically differed by a factor of two in the rest."}, "notes": ["Its molecules, chains or layers are only weakly bound to one another, so the modulus, and any slope per GPa, is rough.", "The values leave out spin–orbit coupling.", "The remaining notes are on the crystal's structure and ground state.", "The magnetic orders were compared without spin–orbit coupling, which is strong on Ir, and can change which is lowest.", "r²SCAN+rVV10 can give a metal moments that are too large, or that the real one lacks, and can choose the wrong order."], "caution": "Some of these results are doubtful; see the notes after them.", "structure": {"cell": {"a": 4.431, "c": 71.975}, "sites": [["Ba", "6c", 0, 0, 0.029], ["Ba", "6c", 0, 0, 0.1375], ["Ba", "6c", 0, 0, 0.2438], ["Ir", "6c", 0, 0, 0.3333], ["Pt", "6c", 0, 0, 0.4469]], "relaxed_in": "r²SCAN+rVV10", "starting_structure": "a calculated one, made by putting other elements into a structure from the Materials Project or the Crystallography Open Database and relaxing it with the learned potential PET-OMat"}, "values": {"log_moment_slope_with_log_volume": null, "hydrostatic_bulk_modulus_GPa": 17.3}, "ground_state": {"method": "r²SCAN+rVV10", "program": "dft", "energy_above_hull_meV_per_atom": 23, "magnetic_order": "ferromagnetic", "kind_of_order_is_decided_in_this_method": false}, "notes_on_the_results": {"notes": ["With 2% less and more volume (steps of 0.02 in ln V), and the shape and atoms relaxed, in the same magnetic order, the pressure changes by +0.36 and −0.34 GPa, which is a bulk modulus of 17.3 GPa. Each 1% of volume changes a by 0.15% and c by 0.70%.", "The integral of the spin density's size, which is 0.17 μB per atom, changes by +14.64% when squeezed and by −3.34% when stretched. Those make no single slope, as where the spin state changes. The squeezed side alone gives a d ln m/d ln V of −7.32 and the stretched side −1.67, and neither counts as a result.", "The remaining notes are on the crystal's structure and ground state.", "The magnetic order is undecided, since the lowest states are too close to rank with confidence."]}, "run_times": {"this_property": ["r²SCAN+rVV10 relaxation in a fixed cell, 7 runs (10 atoms, 242 k-points, spin-polarised): from 37 s (2 steps) to 74 s (4 steps) on 16 vCPUs (AMD EPYC), summing to 6.2 min."]}}